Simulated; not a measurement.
{"formula": "SrSn(PO4)2", "space_group": "C2/c", "property": "orbital make-up of the electronic states", "method": {"name": "r²SCAN, with Löwdin's projections of the states", "program": "our DFT code", "known_error": "In our tests on 61 crystals, our DFT code and VASP agreed within 0.05 eV on a centre and 1 point on a share nine times in ten, but another choice of orbitals often changes a share by 10 to 60% of itself, and typically moves a centre by 0.1 eV, or by 0.3 for an early metal's d and 0.7 for a metal's p."}, "notes": ["Our DFT code projects the states on free atoms' orbitals, made orthogonal by Löwdin's method, and our own script averages over energy, so counts and shares are approximate.", "A shell's centre is the mean energy of the middle 80% of its filled states, over all its element's atoms, and its marks are the means around their 10% and 90% points. Its count includes its share of the bonds, so a formally empty shell has one too.", "What a shell has below the lowest energy that is counted, as in the 2s bands of N, O and F, is left out, so its count can be short.", "Energies are from the valence-band top, and states are counted down to −12 eV, or −17 for Sn 5s. A shell may have gaps between its marks, so its centre is a mean and needn't be a level. Weight in a distant band can pull a mark far out, and the centre too.", "The shares of the highest filled and the lowest empty state are means over any states that are degenerate with them. Those within 0.3 eV can differ, since a flatter band nearby can outweigh that state.", "The empty d shell of Sr is projected on for the shares, and not for the counts.", "The d shell of Sr is wide enough to take in part of the neighbours' states, so its weight in the filled states can be too high.", "These states are calculated without spin–orbit coupling, which would split Sn 5p.", "The remaining notes are on the crystal's structure and ground state.", "The gap in r²SCAN is typically 20 to 30% too narrow, by our tests."], "caution": "Some of these results are doubtful; see the notes after them.", "values": {"filled_shells": {"Sn 5s": {"electrons_per_atom": 0.6, "centre_eV": -8.15, "lower_mark_eV": -9.6, "upper_mark_eV": -3.6}, "Sn 5p": {"electrons_per_atom": 0.9, "centre_eV": -5.66, "lower_mark_eV": -8.1, "upper_mark_eV": -2.5}, "P 3p": {"electrons_per_atom": 1.1, "centre_eV": -4.87, "lower_mark_eV": -6.9, "upper_mark_eV": -2.5}, "O 2p": {"electrons_per_atom": 5.1, "centre_eV": -2.63, "lower_mark_eV": -6.5, "upper_mark_eV": -0.5}}, "shares_within_0.3_eV_of_the_valence_band_top_percent": {"O 2p": 97, "Sr 4d": 1, "the rest": 1}, "shares_within_0.3_eV_of_the_conduction_band_bottom_percent": {"Sn 5s": 38, "O 2p": 17, "P 3p": 2, "the rest": 42}, "shares_of_the_highest_filled_state_percent": {"O 2p": 98, "the rest": 1}, "shares_of_the_lowest_empty_state_percent": {"Sn 5s": 35, "O 2p": 14, "P 3p": 1, "the rest": 50}}, "structure": {"cell": {"a": 16.746, "b": 5.239, "c": 8.133, "beta": 115.98}, "sites": [["Sr", "4e", 0, 0.6795, 0.25], ["Sn", "4c", 0.25, 0.25, 0], ["P", "8f", 0.1415, 0.2383, 0.258], ["O", "8f", 0.0513, 0.2801, 0.1013], ["O", "8f", 0.1416, 0.0198, 0.8544], ["O", "8f", 0.1584, 0.459, 0.3983], ["O", "8f", 0.2209, 0.2296, 0.2127]], "relaxed_in": "r²SCAN", "starting_structure": "a measured one from the Crystallography Open Database"}, "ground_state": {"method": "r²SCAN", "program": "our DFT code", "energy_above_hull_meV_per_atom": 0, "magnetic_order": "none"}, "notes_on_the_results": {"notes": ["The rest of the states lies in shells that aren't named, such as most elements' outer s, or in no orbital, as between the atoms. At the conduction-band bottom it is so large that the named shells are a poor description. Most metals' empty p shells aren't projected on, so their neighbours' counts and shares take in part of that weight."]}, "run_times": {"this_property": ["Our DFT code, r²SCAN single point with density of states, 2 runs (24 atoms, 100 k-points, 968-point k-mesh for the density of states): 38 to 76 s each on 16 vCPUs.", "Of these, the runs added for the analysis of the shells used 20 vCPU-minutes.", "Of these, the runs added for the analysis of the band edges used 10 vCPU-minutes."]}}